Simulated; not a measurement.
{"property": "core-level binding energies and their shifts (XPS)", "surface": "bare C54-TiSi₂(001)", "species": "Si2Cl6 (hexachlorodisilane), after a reaction on the surface. It is split into Cl2Si2 (bonded to the surface's Si and Ti), 3 × Cl (bonded to the surface's Ti) and Cl (bonded to the surface's Si and Ti). Within the adsorbate 4 Si–Cl bonds opened. Within the slab 2 Si–Si bonds opened.", "structure_from": "r²SCAN+rVV10 in our DFT code relaxed it, after a search with a learned potential. That search was for the whole adsorbate and met this product on the way, so other products may lie lower, and the barrier to it wasn't calculated. In that functional it lies at -4.80 eV from the clean slab and the free adsorbate.", "series": ["Core levels of the products of the adsorption of Si2Cl6 on bare silicides and aluminides, changing the compound"], "slab": "The slab was cut from the bulk crystal, with 4 atomic layers. The lowest 2 are held at the bulk's places. Here its cell has 32 Ti, 66 Si and 6 Cl in all, on 1.57 nm², which makes 0.64 of the added species per nm². This four-layer slab takes a slight (2×1) distortion, which is calculated and not a measured one. The clean face is metastable, as a rearranged form of a slab of 96 atoms lies about 1.1 eV lower in r²SCAN+rVV10.", "definition": "A binding energy is the energy that takes one electron out of that atom's core shell, with the other electrons relaxed and the nuclei held, as in the main line of an X-ray photoelectron spectrum (XPS). It counts from the Fermi level. For a shift from a gas, the clean face's work function is added. A shift is this line less the other, so that a positive one is a higher binding energy. Its initial-state part is the change in the depth of the shell's Kohn–Sham level without a hole, and its final-state part is the rest, which is negative where the hole is better screened. Satellites, multiplets and vibrations are left out.", "method": "Plane-wave PAW DFT in VASP 6.6.1, in r²SCAN, RPBE and PBEsol, all on that one structure, with a cutoff of 450 eV, real-space projectors, Gaussian smearing of 0.15 eV, a Γ-centred 3×3 mesh, and the Coulomb kernel cut off across the vacuum. The PAW files are Ti_sv, Si_GW and Cl_GW. Each energy is the difference of two self-consistent total energies, with and without the hole (ΔSCF). The hole is spherical and has no spin, and the rest of the core is frozen. The runs have no spin. The electron goes to the Fermi level. Our own classical correction, for a charge and its mirror image with the calculated dipole, takes out the repulsion of the hole's periodic images. Charges are Bader's, from critic2, and count the hole's own. They're only a rough guide to a shift, since a hole makes its atom's basin swell, and the border between two atoms of one element moves easily. So a species' gain of Bader electrons overstates what the hole draws from the slab, most of all where its atom is bonded to the surface. A bond here is a distance within about 0.4 Å of the sum of two covalent radii.", "scale": "The calculation gives only differences, so each functional is made to match one measured line of each element, which no shift depends on: Si 2p3/2 at 107.1 eV in SiH4 gas (our estimate from the 107.3 eV that Ozaki et al., 2016 give for Si 2p, which we take for the doublet's centre); Cl 2p3/2 at 207.39 eV in HCl gas (as given by Beach, 1985); Ti 2p3/2 at 453.8 eV from the Fermi level in titanium (as given by the X-Ray Data Booklet).", "known_errors": "Our lab check was on faces of metals, clean and with atoms or small molecules. r²SCAN missed 19 measured shifts of the substrate's own top atoms by 0.07 eV on average, or 20% of their mean size (RPBE by 0.06 eV and PBEsol by 0.06 eV), and by 0.1 at most, and had the right sign in 15 of the 15 of 0.2 eV or more. It missed 34 binding energies by 0.20 eV on average, or 0.05% (RPBE by 0.26 eV and PBEsol by 0.27 eV), and by 0.7 at most. In a change of those from one species or surface to another it missed by 0.29 eV, or 23% of the changes' mean size. That met our own marks. It had no case like this one, with such a species on this sort of substrate, so these values' errors may be larger. The scale of Ti is set in a metallic crystal, and carries over to other materials less well. On such scales r²SCAN's binding energies of gases were off from measurements by -0.1 to +0.1 eV for Sn, -1.2 to -0.3 eV for Ti, -1.1 to -0.3 eV for Cr, +0.3 to +0.4 eV for Fe and +0.2 to +0.9 eV for Co (at most 0.3%), and no other element was tested. A distance between such a line and another element's has that error too, and shifts between like compounds should be surer. On the molecules by which we chose the PAW files, r²SCAN's shifts differed on average from those of all-electron PySCF, whose whole core relaxes, by 0.18 eV for Si (7%; 6 molecules; 0.11 eV in the final-state part alone), 0.09 eV for Cl (3%; 7 molecules; 0.03 eV in the final-state part alone) and 0.09 eV for Ti (3%; 3 molecules; 0.10 eV in the final-state part alone). In tests on Al, Cu or Ru, a line moved by 0.02 eV on average and 0.07 at most with the holes twice as far apart, at the same coverage (6 holes, in PBEsol); by 0.01 eV on average and 0.02 at most with a finer k-mesh (6 holes, in PBEsol); by 0.04 eV on average and 0.14 at most with a cutoff of 600 eV and exact projectors (6 holes, in r²SCAN). At the top of a tall species the holes' distance moved one by 0.11 eV. No thicker slab of a metal was tested. No shift of a surface species from a free molecule was checked against measurements, and such a one also has the error of the face's vacuum level. The lines are for this coverage, and include the field of the species in the other cells. In three PBEsol tests outside metals, a quarter of the coverage moved a line by 0.14 to 0.37 eV, or 14 to 27% of the species' change to the vacuum level. A line also depends on its structure: bonds 0.02 Å shorter moved one molecule's Hf 4f by 0.22 eV.", "not_calculated": "The lines of 3 further sorts of atom in or beside the species.", "substrate": {"about": "Its own lines are of a hole in a supercell of 108 atoms of the bulk crystal, at the slab's calculated lattice. The scales' crystals have lattices of their own, so even a pure metal's line can differ a little from the one that sets its scale.", "binding_energy_eV": {"Ti 2p3/2": {"r²SCAN": 453.35, "RPBE": 453.39, "PBEsol": 453.36}, "Si 2p3/2": {"r²SCAN": 98.97, "RPBE": 99.08, "PBEsol": 99.16}}, "clean_face's_work_function_eV": {"r²SCAN": 3.76, "RPBE": 3.66, "PBEsol": 3.84}, "work_function_with_the_species_in_r²SCAN_eV": 5.04}, "lines": [{"line": "Si 2p3/2", "atom": "Si1", "which_is": "Si in Cl2Si2, bonded to Cl and Si, and to 2 Si and 2 Ti of the surface", "atoms_like_it_with_itself": 2, "bond_lengths_ang": {"Cl": [2.06], "Si": [2.38], "surface Si": [2.28, 2.5], "surface Ti": [2.88, 2.89]}, "height_over_the_clean_face's_outermost_heavy_atom_ang": 1.7, "binding_energy_eV": {"r²SCAN": 99.78, "RPBE": 99.81, "PBEsol": 99.92}, "shifts": [{"from": "the substrate's own line", "eV": {"r²SCAN": 0.81, "RPBE": 0.73, "PBEsol": 0.76}, "initial-state_part_in_r²SCAN_eV": 0.78, "final-state_part_in_r²SCAN_eV": 0.03}, {"from": "free Si2Cl6's Si bonded to 3 Cl and Si", "eV": {"r²SCAN": -5.64, "RPBE": -5.48, "PBEsol": -5.29}, "initial-state_part_in_r²SCAN_eV": -2.59, "final-state_part_in_r²SCAN_eV": -3.05}], "in_r²SCAN": {"bader_charge_without_and_with_the_hole_e": [0.37, -0.51], "species'_gain_of_bader_electrons_with_the_hole": 1.34, "range_of_the_like_atoms'_initial-state_shifts_from_this_one_eV": [0.0, 0.08], "correction_for_the_hole's_images_already_included_eV": 0.0}}, {"line": "Cl 2p3/2", "atom": "Cl2", "which_is": "Cl, bonded to Ti and Si of the surface", "atoms_like_it_with_itself": 1, "bond_lengths_ang": {"surface Ti": [2.47], "surface Si": [2.51]}, "height_over_the_clean_face's_outermost_heavy_atom_ang": 2.0, "binding_energy_eV": {"r²SCAN": 198.32, "RPBE": 198.35, "PBEsol": 198.41}, "shifts": [{"from": "free Si2Cl6's Cl bonded to Si", "eV": {"r²SCAN": -4.38, "RPBE": -4.33, "PBEsol": -4.17}, "initial-state_part_in_r²SCAN_eV": -1.4, "final-state_part_in_r²SCAN_eV": -2.98}], "in_r²SCAN": {"bader_charge_without_and_with_the_hole_e": [-0.66, -0.07], "species'_gain_of_bader_electrons_with_the_hole": 0.56, "correction_for_the_hole's_images_already_included_eV": -0.01}}, {"line": "Cl 2p3/2", "atom": "Cl3", "which_is": "Cl, bonded to Ti of the surface", "atoms_like_it_with_itself": 3, "bond_lengths_ang": {"surface Ti": [2.29]}, "height_over_the_clean_face's_outermost_heavy_atom_ang": 2.3, "binding_energy_eV": {"r²SCAN": 197.75, "RPBE": 197.79, "PBEsol": 197.88}, "shifts": [{"from": "free Si2Cl6's Cl bonded to Si", "eV": {"r²SCAN": -4.94, "RPBE": -4.88, "PBEsol": -4.7}, "initial-state_part_in_r²SCAN_eV": -2.1, "final-state_part_in_r²SCAN_eV": -2.84}], "in_r²SCAN": {"bader_charge_without_and_with_the_hole_e": [-0.61, -0.02], "species'_gain_of_bader_electrons_with_the_hole": 0.59, "range_of_the_like_atoms'_initial-state_shifts_from_this_one_eV": [-0.03, 0.03], "correction_for_the_hole's_images_already_included_eV": -0.01}}, {"line": "Cl 2p3/2", "atom": "Cl4", "which_is": "Cl in Cl2Si2, bonded to Si", "atoms_like_it_with_itself": 2, "bond_lengths_ang": {"Si": [2.06]}, "height_over_the_clean_face's_outermost_heavy_atom_ang": 3.6, "binding_energy_eV": {"r²SCAN": 198.8, "RPBE": 198.79, "PBEsol": 198.83}, "shifts": [{"from": "free Si2Cl6's Cl bonded to Si", "eV": {"r²SCAN": -3.9, "RPBE": -3.88, "PBEsol": -3.75}, "initial-state_part_in_r²SCAN_eV": -1.56, "final-state_part_in_r²SCAN_eV": -2.34}], "in_r²SCAN": {"bader_charge_without_and_with_the_hole_e": [-0.73, -0.06], "species'_gain_of_bader_electrons_with_the_hole": 0.86, "range_of_the_like_atoms'_initial-state_shifts_from_this_one_eV": [0.0, 0.09], "correction_for_the_hole's_images_already_included_eV": -0.03}}, {"line": "Ti 2p3/2", "atom": "Ti5", "which_is": "surface Ti bonded to 7 Si, and to Cl and 2 Si of the species", "atoms_like_it_with_itself": 1, "bond_lengths_ang": {"Si": "2.62 to 2.91", "species Cl": [2.47], "species Si": [2.77, 2.89]}, "height_over_the_clean_face's_outermost_heavy_atom_ang": 0.1, "binding_energy_eV": {"r²SCAN": 454.01, "RPBE": 454.0, "PBEsol": 453.97}, "shifts": [{"from": "the substrate's own line", "eV": {"r²SCAN": 0.66, "RPBE": 0.6, "PBEsol": 0.61}, "initial-state_part_in_r²SCAN_eV": 1.03, "final-state_part_in_r²SCAN_eV": -0.37}], "in_r²SCAN": {"bader_charge_without_and_with_the_hole_e": [1.35, 0.95], "correction_for_the_hole's_images_already_included_eV": 0.0}}, {"line": "Si 2p3/2", "atom": "Si6", "which_is": "surface Si bonded to 2 Si and 3 Ti, and to 2 Si of the species", "atoms_like_it_with_itself": 1, "bond_lengths_ang": {"Si": [2.4, 2.45], "Ti": [2.55, 2.57, 2.61], "species Si": [2.4, 2.5]}, "height_over_the_clean_face's_outermost_heavy_atom_ang": -0.1, "binding_energy_eV": {"r²SCAN": 99.37, "RPBE": 99.44, "PBEsol": 99.52}, "shifts": [{"from": "the substrate's own line", "eV": {"r²SCAN": 0.4, "RPBE": 0.36, "PBEsol": 0.36}, "initial-state_part_in_r²SCAN_eV": 0.36, "final-state_part_in_r²SCAN_eV": 0.04}], "in_r²SCAN": {"bader_charge_without_and_with_the_hole_e": [-0.38, -1.25], "correction_for_the_hole's_images_already_included_eV": 0.0}}, {"line": "Ti 2p3/2", "atom": "Ti7", "which_is": "surface Ti bonded to 8 Si, and to Cl and Si of the species", "atoms_like_it_with_itself": 2, "bond_lengths_ang": {"Si": "2.57 to 3.07", "species Cl": [2.32], "species Si": [2.89]}, "height_over_the_clean_face's_outermost_heavy_atom_ang": 0.1, "binding_energy_eV": {"r²SCAN": 454.16, "RPBE": 454.14, "PBEsol": 454.1}, "shifts": [{"from": "the substrate's own line", "eV": {"r²SCAN": 0.8, "RPBE": 0.74, "PBEsol": 0.74}, "initial-state_part_in_r²SCAN_eV": 1.14, "final-state_part_in_r²SCAN_eV": -0.34}], "in_r²SCAN": {"bader_charge_without_and_with_the_hole_e": [1.39, 0.99], "range_of_the_like_atoms'_initial-state_shifts_from_this_one_eV": [0.0, 0.08], "correction_for_the_hole's_images_already_included_eV": 0.0}}, {"line": "Ti 2p3/2", "atom": "Ti8", "which_is": "surface Ti bonded to 8 Si, and to Cl of the species", "atoms_like_it_with_itself": 1, "bond_lengths_ang": {"Si": "2.61 to 2.92", "species Cl": [2.24]}, "height_over_the_clean_face's_outermost_heavy_atom_ang": 0.1, "binding_energy_eV": {"r²SCAN": 454.18, "RPBE": 454.16, "PBEsol": 454.13}, "shifts": [{"from": "the substrate's own line", "eV": {"r²SCAN": 0.83, "RPBE": 0.77, "PBEsol": 0.77}, "initial-state_part_in_r²SCAN_eV": 1.04, "final-state_part_in_r²SCAN_eV": -0.21}], "in_r²SCAN": {"bader_charge_without_and_with_the_hole_e": [1.38, 0.98], "correction_for_the_hole's_images_already_included_eV": 0.0}}], "agreement_of_the_functionals": {"shifts_whose_sign_they_agree_on": 9, "shifts_whose_sign_they_disagree_on": 0, "their_mean_span": "0.14 eV, or 6% of the shifts' mean size"}, "clean_face's_top_atoms'_binding_energies_in_r²SCAN_eV": ["Si bonded to 2 Si and 4 Ti, 0.1 Å deep: 99.04", "Ti bonded to 8 Si, 0.1 Å deep: 453.74", "Ti bonded to 10 Si, 2.2 Å deep: 453.35", "Ti bonded to 10 Si, 2.1 Å deep: 453.68", "Si bonded to 2 Si and 5 Ti, 2.2 Å deep: 99.11"], "structure": {"about": "In Å, with z along the outward normal. The atoms with lines are numbered, and the rest of the species and the slab's nearest atoms follow.", "cell_ang": [[12.547, 0.0, 0.0], [-1.763, 12.492, 0.0], [0.0, 0.0, 21.0]], "atoms": ["Si1 0.00 0.00 0.00", "Cl2 -3.50 -1.65 0.35", "Cl3 3.08 1.04 0.61", "Cl4 0.20 -0.58 1.97", "Ti5 -2.28 -0.75 -1.61", "Si6 -0.07 1.75 -1.79", "Ti7 -1.32 3.99 -1.60", "Ti8 6.67 2.39 -1.60", "Cl -0.62 4.52 0.55", "Si -1.80 1.54 -0.13", "Cl 6.53 2.36 0.64", "Cl -2.44 1.85 1.79", "Si 0.41 -1.43 -1.73", "Ti 2.29 0.83 -1.53", "Si -3.35 1.69 -1.81", "Si 1.62 3.44 -1.77", "Si -0.92 2.71 -3.88", "Si -3.92 -2.97 -1.75", "Ti 0.00 0.08 -3.79", "Si 7.44 -0.09 -1.84", "Si -2.68 0.55 -3.85", "Si -1.74 -2.06 -3.81", "Si -1.81 5.30 -3.83", "Si 6.27 3.71 -3.85", "Si 7.16 1.11 -3.90", "Si 4.10 3.19 -1.84", "Si 5.93 5.00 -1.76", "Si -4.04 4.59 -1.78", "Si 1.78 2.14 -3.86", "Si -2.20 6.65 -1.75", "Si 0.42 6.23 -1.84", "Si -1.34 -3.44 -1.72", "Si 4.92 0.06 -1.82", "Ti 4.48 1.61 -3.80", "Ti -4.48 -1.53 -3.82", "Ti 0.91 4.76 -3.84"]}, "run_times": ["the ground state of a slab in VASP, in PBEsol and then RPBE and then r²SCAN (104 atoms): 4,115 s on 16 vCPUs (Intel Xeon).", "a core hole of a slab in VASP, in PBEsol and then RPBE and then r²SCAN, 8 runs (104 atoms): 2,392 to 4,346 s each on 16 vCPUs (AMD EPYC, Intel Xeon)."]}